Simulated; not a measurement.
{"formula": "Gd2ReO5", "space_group": "P4/n", "property": "effective masses", "method": {"name": "r²SCAN without spin–orbit coupling or phonons, as the bare bands' conductivity masses, averaged over each edge's carriers at 300 K", "program": "The DFT code and BoltzTraP2 26.3.1", "known_error": "We have no test on magnets, whose masses depend strongly on the functional."}, "notes": ["A carrier's mass is the harmonic mean over directions.", "The distance to the next band is the least at one k-point, among the states within 0.1 eV of the edge.", "Spin–orbit coupling on its heavy atoms can change the masses markedly.", "The moments are held in their order, which a real crystal may have lost at 300 K. Another order, even of nearly the same energy, can halve or double a heavy mass.", "The remaining notes are on the crystal's structure and ground state.", "The gap in r²SCAN is typically 20 to 30% too narrow, by our tests.", "With spin–orbit coupling a gap in r²SCAN is usually too narrow, so it needn't be nearer the real one than the gap without.", "r²SCAN can choose the wrong magnetic order, or give one to a crystal that really has none."], "caution": "Some of these results are doubtful; see the notes after them.", "structure": {"origin_choice": 2, "cell": {"a": 8.577, "c": 5.712}, "sites": [["Gd", "8g", 0.0998, 0.6085, 0.2495], ["Re", "2c", 0.25, 0.25, 0.1511], ["Re", "2c", 0.25, 0.25, 0.5413], ["O", "2a", 0.25, 0.75, 0], ["O", "2b", 0.25, 0.75, 0.5], ["O", "8g", 0.0497, 0.1592, 0.6027], ["O", "8g", 0.0497, 0.3428, 0.0984]], "relaxed_in": "r²SCAN", "starting_structure": "a measured one from the Crystallography Open Database"}, "values": {"electron_mass_mₑ": 1.2, "electron_masses_by_direction_mₑ": {"in the ab plane": 0.94, "along c": 2.2}, "electron_density_of_states_mass_mₑ": 1.2, "effective_density_of_conduction_states_at_300_K_per_cm3": 3.2e+19, "conduction_bottom_at": "Z", "distance_to_the_next_conduction_band_of_its_spin_eV": 0.21, "hole_mass_mₑ": 2.7, "hole_masses_by_direction_mₑ": {"in the ab plane": 3.5, "along c": 1.8}, "hole_density_of_states_mass_mₑ": 4.5, "effective_density_of_valence_states_at_300_K_per_cm3": 2.4e+20, "valence_top_at": "Z", "distance_to_the_next_valence_band_of_its_spin_eV": 0.0}, "ground_state": {"method": "r²SCAN", "program": "dft", "energy_above_hull_meV_per_atom": 0, "magnetic_order": "antiferromagnetic"}, "notes_on_the_results": {"notes": ["Two bands of one spin meet at the valence top, to within 5 meV.", "The gap of these bands, 1.16 eV, is well under HSE06's, 2.05, so their edges may be other states than the real ones, or have other shapes.", "The remaining notes are on the crystal's structure and ground state.", "The ground state's band edges weren't searched for again with spin–orbit coupling, so its gap with that may be too wide."]}, "run_times": {"this_property": ["r²SCAN single point with band energies, 7 runs (32 atoms, 90 k-points, spin-polarised): from 69 s (bands at 46 k-points) to 4.1 min (bands at 229 k-points) on 16 vCPUs (AMD EPYC), summing to 23 min.", "BoltzTraP2, band interpolation and Boltzmann transport (32 atoms, 16 bands, 501 irreducible k-points): 6 s on 4 vCPUs (AMD EPYC).", "Together these used 6.2 vCPU-hours."]}}